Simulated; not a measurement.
{"material": "amorphous SiO₂/largely crystalline HfO₂ with an oxide layer of Mg, at 10.9×10¹⁴ cations/cm²", "family": "thinner and thicker dipole layers between amorphous silica and largely crystalline hafnia", "design": {"dopant": "Mg", "codopant": null, "share": 50, "cations": 12}, "added_cations_1e14_per_cm2": {"Mg": 10.88}, "method": "Learned potentials made this structure. NEP89 quenched the two films, and PET-MAD relaxed them, and then, with every mass set to 25 u, melted the middle of the stack at 5000 K, held it at 3200 K for 4.5 ps, cooled it to 1400 K in 9 ps and then to 100 K, and relaxed it. r²SCAN at 500 eV (PAW, Γ point, dipole correction) then relaxed it for up to 12 steps, towards 0.12 eV/Å. Atoms tagged 0 stayed where the potentials put them, and those tagged 2 moved as one body. The undoped stacks' and crystalline oxides' values were calculated beforehand in the DFT code, with the same PAW files. A threshold shift is the vacuum step of a blank, which is the same stack with a layer of HfO₂, less this stack's. The blank's layer has as many cations as this one. What HSE06 adds to the blank is taken from a blank with eight. No cell was tested for whether bonds still join the silica to the hafnia.", "check_against_measurements": "At this dose the method failed its check. With La, Al and Y, mean shifts from the blank were 0.37 V off, where predicting no shift gives 0.29, though the three came out in the measured order. From the stack with no layer, which wasn't the check's zero, they were 0.20 V off. The measured values were interpolated or scaled from other doses, and the other elements and quantities are unchecked at this one. Measured with Mg alone, in other stacks: −0.2 V (Ritzenthaler et al., ICICDT 2015) and −0.5 V (Sato et al., VLSI Symposium 2008), both at unknown doses.", "limits": "There is no silicon channel, gate metal or fixed charge, and the layer was put at the interface by hand. The potentials have no explicit long-range electrostatics. PET-MAD's energies favour large dipoles more than r²SCAN's do, so it probably exaggerates differences between layers. The slab's free faces can set its gap. The melt's height is fixed by an assumed volume for each oxide, which the added thickness mostly repeats.", "note": "This is one small glass. Its step scatters from glass to glass by 0.6 to 1.2 V, depending on the layer, so only the mean of many is a prediction. A state's shares are as the DFT code divides it among the atoms, and another division would give other shares.", "zero_of_the_shifts": "The blank only adds HfO₂ to HfO₂, which should shift nothing, yet its vacuum step lies 0.41 ± 0.05 V from that of the stack with no layer, for an unknown cause. So the zero of these shifts is unsure by about that much, and those from the blank were mostly more negative than the measured ones.", "threshold_shift_of_all_cells_V": {"mean": -0.498, "standard_error": 0.091, "cells": 128, "mean_from_the_stack_with_no_layer": -0.088}, "r2SCAN": {"vacuum_step_hafnia_less_silica_eV": -2.869, "slab_gap_eV": 3.396, "highest_filled_state_shares": {"Si": 0.04, "O": 0.94, "Hf": 0.0, "Mg": 0.03}, "lowest_empty_state_shares": {"Si": 0.0, "O": 0.43, "Hf": 0.54, "Mg": 0.03}, "threshold_shift_V": 0.619, "largest_force_left_eV_per_angstrom": 0.074, "dopants": {"Mg": {"effective_coordination_number": 4.2, "oxygen_bond_angstrom": 2.006, "share_of_its_oxygens_on_Si": 0.44, "share_of_its_oxygens_on_Hf": 0.61}}, "Si_O_Si_bridges": 40, "oxygens_on_one_Si": 16, "O_O_bonds": 0}, "structure_from_the_learned_potentials": {"cell_angstrom": [10.5, 10.5, 29.0], "elements": "Si O O O O Si Si O O O Si O Si O O Si Si O Si Si O O O O O O O Si O O Si O O O O O O O Si O Si Si O O Si O Si O O O O Si O O O O Si O O O Si O O Si O O Si O O Si Si Si O Hf Hf O O O O O O O O Hf O Hf O O O O O Hf O Hf O Hf O O O O O Hf Hf O O Hf Hf O O O O O Hf Hf O O O O Hf Hf O O O O Hf Hf O O O O Hf Hf O O Hf Hf O Hf Hf O O O Hf O O O Mg Mg O Mg Mg Mg Mg O O Mg Mg O Mg O Mg O O Mg O O Mg O", "tags": "000001011011011100101010101100101100001101100101011011011110000110100100221222121111112221212121122121112212111222111122122112111222222112212211111111111111111111111111", "positions_angstrom": [[2.89, 8.423, 5.894], [7.888, 6.806, 6.242], [8.286, 2.009, 7.22], [9.665, 8.575, 5.746], [4.387, 8.602, 5.318], [7.118, 3.526, 14.533], [6.776, 9.222, 8.775], [3.168, 4.674, 14.583], [0.846, 4.446, 13.088], [8.072, 8.752, 7.911], [8.858, 0.154, 12.971], [10.367, 5.166, 10.683], [1.938, 3.24, 6.96], [6.102, 2.593, 10.744], [9.102, 9.154, 12.405], [8.93, 5.62, 10.083], [1.843, 8.073, 8.435], [3.144, 2.26, 6.481], [8.345, 7.7, 12.272], [1.388, 6.0, 6.435], [5.512, 4.932, 12.142], [4.971, 0.527, 5.728], [2.265, 9.377, 12.211], [1.742, 9.541, 5.536], [7.804, 4.63, 10.698], [8.966, 5.626, 8.43], [8.714, 7.078, 10.818], [6.642, 3.973, 11.636], [0.643, 9.047, 7.893], [0.4, 2.81, 6.656], [2.768, 3.282, 9.958], [2.182, 4.626, 6.198], [4.14, 7.474, 11.664], [7.379, 3.307, 12.955], [7.006, 9.18, 5.483], [5.868, 2.868, 6.173], [1.496, 6.551, 7.967], [10.315, 5.756, 6.138], [2.558, 7.957, 11.519], [6.193, 8.027, 9.755], [8.16, 8.385, 6.317], [5.976, 0.8, 14.309], [6.374, 2.167, 15.127], [10.125, 0.452, 6.266], [8.85, 5.644, 6.806], [2.902, 1.868, 10.692], [0.329, 9.528, 6.356], [2.168, 8.15, 9.97], [4.987, 1.571, 8.232], [4.23, 3.837, 9.481], [1.613, 6.747, 12.098], [9.874, 1.693, 7.237], [10.196, 0.602, 13.767], [5.055, 9.828, 11.192], [2.157, 7.042, 5.458], [6.713, 7.932, 12.319], [5.507, 8.295, 11.212], [2.327, 4.468, 10.973], [7.238, 0.008, 9.614], [5.635, 9.435, 7.648], [4.702, 1.822, 6.639], [6.578, 3.609, 8.534], [3.113, 8.473, 7.51], [1.133, 5.228, 11.674], [8.585, 3.645, 15.284], [1.97, 3.516, 8.545], [1.586, 4.463, 14.532], [10.328, 1.296, 8.722], [8.047, 4.34, 6.342], [5.404, 2.815, 9.244], [7.188, 3.207, 7.064], [5.518, 9.542, 6.035], [3.475, 2.146, 21.854], [10.474, 0.676, 23.247], [3.415, 8.975, 15.674], [6.97, 2.145, 21.859], [5.219, 4.633, 23.624], [5.225, 7.074, 23.675], [7.009, 9.046, 17.905], [5.226, 9.882, 23.62], [3.469, 9.144, 17.719], [9.01, 6.958, 13.573], [8.62, 8.728, 19.962], [3.65, 10.169, 19.514], [3.497, 6.571, 18.014], [10.408, 4.854, 19.647], [10.471, 4.674, 21.667], [10.469, 7.397, 21.862], [10.48, 9.925, 21.663], [3.373, 1.353, 18.359], [1.727, 9.88, 23.618], [10.101, 7.405, 15.196], [3.472, 4.674, 21.669], [3.481, 5.074, 19.482], [10.472, 2.148, 21.861], [6.846, 4.98, 19.562], [1.816, 9.099, 19.99], [3.472, 7.395, 21.864], [8.72, 4.633, 23.623], [8.822, 6.037, 19.438], [6.977, 7.393, 21.856], [1.822, 2.548, 18.136], [8.55, 7.616, 18.101], [1.526, 6.005, 19.546], [1.726, 1.821, 23.671], [3.475, 0.675, 23.246], [7.553, 10.316, 16.362], [8.718, 7.078, 23.682], [1.296, 8.515, 15.201], [0.617, 0.975, 18.546], [8.734, 3.479, 20.052], [3.478, 9.92, 21.664], [6.973, 5.927, 23.251], [8.721, 3.263, 22.149], [5.209, 3.613, 19.902], [6.258, 4.83, 14.979], [5.192, 6.08, 19.9], [10.349, 3.632, 17.956], [6.971, 0.678, 23.25], [8.722, 8.513, 22.147], [9.04, 1.183, 16.562], [1.72, 4.63, 23.623], [8.726, 9.886, 23.615], [5.205, 8.825, 19.948], [8.625, 2.259, 18.3], [1.722, 8.511, 22.147], [0.007, 8.353, 18.185], [5.62, 10.204, 15.477], [5.274, 0.815, 19.941], [5.22, 1.826, 23.677], [5.222, 3.265, 22.149], [5.225, 8.511, 22.148], [1.716, 7.072, 23.677], [6.973, 9.923, 21.666], [10.468, 5.926, 23.252], [6.901, 10.223, 19.608], [1.738, 3.419, 19.935], [1.723, 3.263, 22.147], [3.47, 5.925, 23.254], [9.144, 6.196, 16.616], [8.72, 1.826, 23.676], [6.974, 4.671, 21.668], [10.411, 9.904, 19.527], [7.212, 3.751, 17.934], [4.155, 7.198, 15.153], [7.606, 0.191, 14.1], [3.481, 5.621, 16.318], [6.432, 0.734, 11.298], [8.771, 8.71, 16.081], [1.91, 7.688, 18.535], [3.572, 0.458, 11.894], [10.102, 4.525, 16.249], [7.346, 5.219, 16.537], [8.417, 1.035, 11.726], [5.256, 1.062, 12.952], [5.218, 2.217, 18.532], [9.913, 2.058, 15.032], [8.722, 0.734, 19.626], [1.343, 9.984, 13.81], [0.975, 3.202, 15.432], [4.769, 5.7, 13.747], [3.035, 10.484, 14.568], [6.854, 1.103, 17.924], [5.184, 7.502, 18.481], [0.9, 5.734, 15.38], [6.779, 6.432, 17.932], [9.007, 0.733, 9.877], [3.232, 4.016, 17.71]]}, "structure_after_r2SCAN": {"cell_angstrom": [10.5, 10.5, 29.0], "elements": "Si O O O O Si Si O O O Si O Si O O Si Si O Si Si O O O O O O O Si O O Si O O O O O O O Si O Si Si O O Si O Si O O O O Si O O O O Si O O O Si O O Si O O Si O O Si Si Si O Hf Hf O O O O O O O O Hf O Hf O O O O O Hf O Hf O Hf O O O O O Hf Hf O O Hf Hf O O O O O Hf Hf O O O O Hf Hf O O O O Hf Hf O O O O Hf Hf O O Hf Hf O Hf Hf O O O Hf O O O Mg Mg O Mg Mg Mg Mg O O Mg Mg O Mg O Mg O O Mg O O Mg O", "tags": "000001011011011100101010101100101100001101100101011011011110000110100100221222121111112221212121122121112212111222111122122112111222222112212211111111111111111111111111", "positions_angstrom": [[2.89, 8.423, 5.894], [7.888, 6.806, 6.242], [8.286, 2.009, 7.22], [9.665, 8.575, 5.746], [4.387, 8.602, 5.318], [7.027, 3.782, 14.41], [6.776, 9.222, 8.775], [3.111, 4.936, 14.445], [0.74, 4.456, 13.099], [8.072, 8.752, 7.911], [8.74, 0.351, 12.87], [10.301, 5.181, 10.697], [1.938, 3.24, 6.96], [6.077, 2.665, 10.697], [8.956, 9.323, 12.363], [8.901, 5.697, 10.063], [1.843, 8.073, 8.435], [3.144, 2.26, 6.481], [8.333, 7.804, 12.231], [1.388, 6.0, 6.435], [5.411, 5.004, 11.998], [4.971, 0.527, 5.728], [2.168, 9.337, 12.179], [1.742, 9.541, 5.536], [7.73, 4.756, 10.636], [8.966, 5.626, 8.43], [8.733, 7.179, 10.788], [6.57, 4.066, 11.537], [0.643, 9.047, 7.893], [0.4, 2.81, 6.656], [2.75, 3.268, 9.954], [2.182, 4.626, 6.198], [4.118, 7.462, 11.736], [7.348, 3.479, 12.868], [7.006, 9.18, 5.483], [5.868, 2.868, 6.173], [1.496, 6.551, 7.967], [10.315, 5.756, 6.138], [2.52, 7.93, 11.519], [6.15, 8.079, 9.797], [8.16, 8.385, 6.317], [5.841, 1.106, 14.16], [6.263, 2.436, 15.024], [10.125, 0.452, 6.266], [8.85, 5.644, 6.806], [2.916, 1.861, 10.687], [0.329, 9.528, 6.356], [2.21, 8.104, 9.961], [4.987, 1.571, 8.232], [4.194, 3.867, 9.457], [1.594, 6.708, 12.092], [9.874, 1.693, 7.237], [10.077, 0.805, 13.665], [5.035, 9.828, 11.388], [2.157, 7.042, 5.458], [6.692, 7.884, 12.349], [5.487, 8.304, 11.267], [2.256, 4.413, 10.994], [7.176, 0.025, 9.608], [5.635, 9.435, 7.648], [4.702, 1.822, 6.639], [6.578, 3.609, 8.534], [3.113, 8.473, 7.51], [1.074, 5.209, 11.664], [8.491, 3.884, 15.177], [1.97, 3.516, 8.545], [1.544, 4.671, 14.492], [10.328, 1.296, 8.722], [8.047, 4.34, 6.342], [5.367, 2.849, 9.21], [7.188, 3.207, 7.064], [5.518, 9.542, 6.035], [3.27, 2.558, 21.582], [10.27, 1.087, 22.975], [3.405, 9.352, 15.399], [6.766, 2.557, 21.586], [5.015, 5.044, 23.351], [5.021, 7.486, 23.402], [6.844, 9.428, 17.691], [5.022, 10.294, 23.348], [3.392, 9.525, 17.447], [9.062, 7.122, 13.527], [8.438, 9.123, 19.717], [3.447, 10.587, 19.223], [3.286, 6.958, 17.76], [10.213, 5.232, 19.38], [10.267, 5.085, 21.394], [10.264, 7.808, 21.589], [10.275, 10.336, 21.39], [3.194, 1.746, 18.034], [1.522, 10.291, 23.345], [10.047, 7.726, 15.144], [3.267, 5.086, 21.396], [3.258, 5.466, 19.226], [10.268, 2.56, 21.588], [6.621, 5.386, 19.312], [1.635, 9.472, 19.712], [3.268, 7.806, 21.592], [8.516, 5.045, 23.35], [8.603, 6.417, 19.248], [6.772, 7.804, 21.583], [1.65, 2.95, 17.78], [8.356, 7.989, 17.921], [1.296, 6.413, 19.252], [1.522, 2.233, 23.398], [3.271, 1.087, 22.973], [7.428, 10.646, 16.161], [8.514, 7.489, 23.409], [1.243, 8.824, 15.122], [0.559, 1.343, 18.343], [8.512, 3.859, 19.793], [3.274, 10.331, 21.391], [6.768, 6.338, 22.978], [8.516, 3.675, 21.877], [5.008, 4.005, 19.666], [6.174, 5.109, 14.773], [4.972, 6.485, 19.639], [10.125, 3.97, 17.743], [6.767, 1.089, 22.977], [8.518, 8.924, 21.874], [8.939, 1.457, 16.411], [1.516, 5.041, 23.35], [8.522, 10.298, 23.342], [5.006, 9.241, 19.687], [8.39, 2.664, 18.048], [1.517, 8.922, 21.874], [-0.186, 8.744, 17.908], [5.435, 10.491, 15.297], [5.063, 1.233, 19.658], [5.016, 2.238, 23.404], [5.017, 3.677, 21.876], [5.021, 8.923, 21.875], [1.512, 7.483, 23.404], [6.768, 10.334, 21.393], [10.263, 6.337, 22.98], [6.694, 10.644, 19.352], [1.547, 3.842, 19.637], [1.519, 3.675, 21.874], [3.265, 6.336, 22.981], [9.038, 6.512, 16.497], [8.516, 2.237, 23.404], [6.769, 5.082, 21.395], [10.241, 10.309, 19.249], [6.968, 4.15, 17.692], [4.071, 7.549, 14.931], [7.461, 0.448, 13.963], [3.405, 6.0, 16.088], [6.327, 0.801, 11.225], [8.611, 9.017, 15.867], [1.712, 8.085, 18.227], [3.49, 0.513, 12.028], [9.94, 4.852, 16.05], [7.191, 5.623, 16.318], [8.323, 1.213, 11.62], [5.159, 1.385, 12.804], [5.0, 2.653, 18.23], [9.872, 2.305, 14.905], [8.55, 1.126, 19.353], [1.198, 10.164, 13.625], [0.978, 3.431, 15.504], [4.656, 5.98, 13.462], [2.937, 10.796, 14.18], [6.665, 1.494, 17.672], [4.964, 7.919, 18.219], [0.837, 5.978, 15.266], [6.581, 6.841, 17.685], [8.889, 0.878, 9.791], [3.143, 4.384, 17.477]]}, "run_times": ["melt and quench of 2 cells with the learned potential PET-MAD, 64 runs (168 atoms): 2,048 to 5,435 s each on 4 vCPUs (AMD EPYC, Intel Xeon).", "r²SCAN relaxation, 128 runs (168 atoms): 111 to 1,016 s each on 16 vCPUs (AMD EPYC, Intel Xeon).", "HSE06 single point, 4 runs (168 atoms): 385 to 671 s each on 16 vCPUs (AMD EPYC, Intel Xeon)."]}